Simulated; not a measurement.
{"series": "β-Hydride elimination from nPr in B(nPr)Z2, in the gas", "what_changes": "the ligand Z, which stays", "about": "These values are gathered from the members' own records, and the series may have further members that aren't given here. A pair of members is compared in the methods that have both. The methods disagree on it if two put it in opposite orders, each by more than any stated margin, and it's otherwise too close to tell if one is within that margin. Signs are counted likewise. A percentage is null where the mean size is within the margin. Agreement between methods doesn't show that they're right.", "quantities": [{"quantity": "the reaction's enthalpy at 298 K, in kJ/mol", "methods_and_checks": ["Single points, in Gaussian bases, on PBE0-D3(BJ) structures, with shared vibrational and spin–orbit terms. CCSD(T) is in a triple-zeta basis, with MP2's correction to quadruple zeta. A member may never have been made. The check that follows covers only the members that are marked as within it. On 16 measured enthalpies of reductive elimination (of H2, CH4, SiH4 or a halogen, mostly from groups 13 and 14), ωB97M-V is off by a mean of 11 kJ/mol (3.7%), and passes the marks that were set beforehand."], "members": [{"member": "BH2(nPr) (Z = H)", "ωB97M-V": 130.7, "PBE0-D3(BJ)": 144.2, "r²SCAN-D4": 136.0, "ωB97M(2)": 130.1, "CCSD(T)": 123.7}, {"member": "BMe2(nPr) (Z = Me)", "ωB97M-V": 127.0, "PBE0-D3(BJ)": 138.1, "r²SCAN-D4": 130.1, "ωB97M(2)": 127.4, "CCSD(T)": 123.0}, {"member": "B(nPr)3 (Z = nPr, propyl)", "ωB97M-V": 123.6, "PBE0-D3(BJ)": 133.6, "r²SCAN-D4": 125.0, "ωB97M(2)": 123.6, "CCSD(T)": 119.9}, {"member": "B(nPr)Cl2 (Z = Cl)", "ωB97M-V": 134.7, "PBE0-D3(BJ)": 145.9, "r²SCAN-D4": 137.7, "ωB97M(2)": 135.1, "CCSD(T)": 129.3}], "agreement": {"margin": 4.0, "all methods": {"on_each_member's_sign": {"agree": 4, "disagree": 0}, "on_each_pair's_order": {"agree": 2, "disagree": 0, "too_close_to_tell": 4}}, "PBE0-D3(BJ) against ωB97M-V": {"on_each_member's_sign": {"agree": 4, "disagree": 0}, "on_each_pair's_order": {"agree": 3, "disagree": 0, "too_close_to_tell": 3}, "mean_difference": 11.5, "mean_absolute_difference_as_percent_of_the_mean_size": 8.9, "mean_absolute_difference_in_changes_between_members_as_percent_of_their_mean_size": 28.6}, "r²SCAN-D4 against ωB97M-V": {"on_each_member's_sign": {"agree": 4, "disagree": 0}, "on_each_pair's_order": {"agree": 3, "disagree": 0, "too_close_to_tell": 3}, "mean_difference": 3.2, "mean_absolute_difference_as_percent_of_the_mean_size": 2.5, "mean_absolute_difference_in_changes_between_members_as_percent_of_their_mean_size": 31.9}, "ωB97M(2) against ωB97M-V": {"on_each_member's_sign": {"agree": 4, "disagree": 0}, "on_each_pair's_order": {"agree": 3, "disagree": 0, "too_close_to_tell": 3}, "mean_difference": 0.05, "mean_absolute_difference_as_percent_of_the_mean_size": 0.3, "mean_absolute_difference_in_changes_between_members_as_percent_of_their_mean_size": 9.2}, "CCSD(T) against ωB97M-V": {"on_each_member's_sign": {"agree": 4, "disagree": 0}, "on_each_pair's_order": {"agree": 2, "disagree": 0, "too_close_to_tell": 4}, "mean_difference": -5.02, "mean_absolute_difference_as_percent_of_the_mean_size": 3.9, "mean_absolute_difference_in_changes_between_members_as_percent_of_their_mean_size": 30.5}}}, {"quantity": "the saddle point's enthalpy over the separate reactants at 298 K, in kJ/mol", "methods_and_checks": ["Single points, in Gaussian bases, on PBE0-D3(BJ) structures, with shared vibrational and spin–orbit terms. CCSD(T) is in a triple-zeta basis, with MP2's correction to quadruple zeta. A member may never have been made. The check that follows covers only the members that are marked as within it. A check on 9 measured activation energies (of β-hydride elimination from alkyls of B, Al and Ga, and of the decay of SiH4, Si2H6 and GeH4) missed its marks, as only 5 gave a saddle in PBE0. With ωB97M-V added for such saddles, 9 of the same cases give one, and ωB97M-V is off by a mean of 10 kJ/mol (6.3%), and most on Si2H6, whose saddle lies under its products. Its changes between like molecules are 83% off, and too few are clear for a verdict."], "members": [{"member": "BMe2(nPr) (Z = Me)", "note": "It's within the check. PBE0-D3(BJ) gave no saddle here that could be followed down to both sides, so for this barrier the structures and vibrations of the saddle and the reactants are ωB97M-V's.", "ωB97M-V": 130.8, "PBE0-D3(BJ)": 124.9, "r²SCAN-D4": 121.4, "ωB97M(2)": 132.0, "CCSD(T)": 131.4}, {"member": "B(nPr)3 (Z = nPr, propyl)", "note": "It's within the check. PBE0-D3(BJ) gave no saddle here that could be followed down to both sides, so for this barrier the structures and vibrations of the saddle and the reactants are ωB97M-V's. In enthalpy the saddle lies below the separate products, so parting those takes more than this barrier.", "ωB97M-V": 120.9, "PBE0-D3(BJ)": 115.8, "r²SCAN-D4": 111.0, "ωB97M(2)": 121.0, "CCSD(T)": 120.8}, {"member": "B(nPr)Cl2 (Z = Cl)", "note": "It's within the check.", "ωB97M-V": 155.6, "PBE0-D3(BJ)": 151.5, "r²SCAN-D4": 150.7, "ωB97M(2)": 160.8, "CCSD(T)": 162.3}], "agreement": {"margin": 4.0, "all methods": {"on_each_member's_sign": {"agree": 3, "disagree": 0}, "on_each_pair's_order": {"agree": 3, "disagree": 0}}, "PBE0-D3(BJ) against ωB97M-V": {"on_each_member's_sign": {"agree": 3, "disagree": 0}, "on_each_pair's_order": {"agree": 3, "disagree": 0}, "mean_difference": -5.03, "mean_absolute_difference_as_percent_of_the_mean_size": 3.7, "mean_absolute_difference_in_changes_between_members_as_percent_of_their_mean_size": 5.2}, "r²SCAN-D4 against ωB97M-V": {"on_each_member's_sign": {"agree": 3, "disagree": 0}, "on_each_pair's_order": {"agree": 3, "disagree": 0}, "mean_difference": -8.07, "mean_absolute_difference_as_percent_of_the_mean_size": 5.9, "mean_absolute_difference_in_changes_between_members_as_percent_of_their_mean_size": 14.4}, "ωB97M(2) against ωB97M-V": {"on_each_member's_sign": {"agree": 3, "disagree": 0}, "on_each_pair's_order": {"agree": 3, "disagree": 0}, "mean_difference": 2.17, "mean_absolute_difference_as_percent_of_the_mean_size": 1.6, "mean_absolute_difference_in_changes_between_members_as_percent_of_their_mean_size": 14.7}, "CCSD(T) against ωB97M-V": {"on_each_member's_sign": {"agree": 3, "disagree": 0}, "on_each_pair's_order": {"agree": 3, "disagree": 0}, "mean_difference": 2.4, "mean_absolute_difference_as_percent_of_the_mean_size": 1.8, "mean_absolute_difference_in_changes_between_members_as_percent_of_their_mean_size": 19.6}}}]}